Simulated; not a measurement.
{"formula": "Sc3RhSi3", "space_group": "Pnma", "property": "orbital make-up of the electronic states", "method": {"name": "r²SCAN, with Löwdin's projections of the states", "program": "our DFT code", "known_error": "In our tests on 61 crystals, our DFT code and VASP agreed within 0.05 eV on a centre and 1 point on a share nine times in ten, but another choice of orbitals often changes a share by 10 to 60% of itself, and typically moves a centre by 0.1 eV, or by 0.3 for an early metal's d and 0.7 for a metal's p."}, "notes": ["Our DFT code projects the states on free atoms' orbitals, made orthogonal by Löwdin's method, and our own script averages over energy, so counts and shares are approximate.", "A shell's centre is the mean energy of the middle 80% of its filled states, over all its element's atoms, and its marks are the means around their 10% and 90% points. Its count includes its share of the bonds, so a formally empty shell has one too.", "Energies are from the Fermi level, and states are counted down to −12 eV, or −17 for Sc 3d and Si 3p. A shell may have gaps between its marks, so its centre is a mean and needn't be a level. Weight in a distant band can pull a mark far out, and the centre too.", "Densities of states are of both spins, and are converged to about 5%, except beside narrow peaks and in dips. Those at the Fermi level are averaged over about 0.1 eV, so beside a steep edge they take in its tail.", "The rest of the states lies in shells that aren't named, such as most elements' outer s, or in no orbital, as between the atoms. Most metals' empty p shells aren't projected on, so their neighbours' counts and shares take in part of that weight.", "The d shell of Sc is wide enough to take in part of the neighbours' states, so its weight in the filled states and at the Fermi level can be too high."], "caution": "The crystal's structure or ground state is in some doubt; see the notes after the results.", "values": {"filled_shells": {"Sc 3d": {"electrons_per_atom": 1.9, "centre_eV": -2.0, "lower_mark_eV": -6.1, "upper_mark_eV": -0.4}, "Rh 4d": {"electrons_per_atom": 8.4, "centre_eV": -3.11, "lower_mark_eV": -4.8, "upper_mark_eV": -1.3}, "Si 3p": {"electrons_per_atom": 3.1, "centre_eV": -3.28, "lower_mark_eV": -6.4, "upper_mark_eV": -1.1}}, "states_at_the_fermi_level_per_eV_per_atom": 0.44, "mean_states_per_eV_per_atom_in_ranges_from_the_fermi_level": {"−1.5 to 0 eV": 0.54, "−0.3 to 0 eV": 0.38, "0 to 0.3 eV": 0.55, "0 to 1.5 eV": 0.51}, "shares_at_the_fermi_level_percent": {"Sc 3d": 61, "Si 3p": 15, "Rh 4d": 13, "the rest": 10}, "states_at_the_fermi_level_per_eV_per_atom_of_its_element": {"Sc 3d": 0.62, "Rh 4d": 0.41, "Si 3p": 0.16}}, "structure": {"cell": {"a": 11.679, "b": 4.016, "c": 10.194}, "sites": [["Sc", "4c", 0.0206, 0.25, 0.1227], ["Sc", "4c", 0.1017, 0.25, 0.42], ["Sc", "4c", 0.2996, 0.25, 0.1581], ["Rh", "4c", 0.1784, 0.25, 0.8887], ["Si", "4c", 0.0446, 0.25, 0.6946], ["Si", "4c", 0.3228, 0.25, 0.5138], ["Si", "4c", 0.3419, 0.25, 0.7494]], "relaxed_in": "r²SCAN", "starting_structure": "a calculated one from the Materials Project"}, "ground_state": {"method": "r²SCAN", "program": "our DFT code", "energy_above_hull_meV_per_atom": 0, "magnetic_order": "ferromagnetic", "kind_of_order_is_decided_in_this_method": false}, "notes_on_the_results": {"notes": ["Within 1.5 eV of the Fermi level the density of states, per eV and atom and averaged over about 0.1 eV, is highest (0.69) at −1.25 eV. Within 1.5 eV of the Fermi level it is lowest (0.31) at +0.60 eV.", "The remaining notes are on the crystal's structure and ground state.", "Learned potentials relaxed some other structures of this formula and put them higher, and DFT didn't calculate them, so one may still be lower.", "The magnetic order is undecided, since the lowest states are too close to rank with confidence. DFT often gives a metal weak moments that the real one lacks, so this one's may not be real."]}, "run_times": {"this_property": ["Our DFT code, r²SCAN single point with density of states (28 atoms, 108 k-points, 672-point k-mesh for the density of states, spin-polarised): 3.6 min on 16 vCPUs (AMD EPYC)."]}}